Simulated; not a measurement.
{"formula": "SnO", "space_group": "Cmce", "property": "surface energy and band edges", "of": {"face": "(1 1 0)", "termination": "O, with Sn at 0.14 Å beneath it as cut", "pattern": "1 of 2 that end so"}, "method": {"name": "r²SCAN+rVV10 on a slab, with HSE06 for the band edges that are marked so", "program": "dft", "known_error": "In our tests on ten faces, ionisation energies were on average 0.4 eV off in HSE06 and 0.8 in r²SCAN, and up to 1.1 and 1.7 too low (MgO), and seven faces' affinities 0.3 and 0.4 eV off on average, and up to 0.9 and 1.2; the surface energy is untested."}, "notes": ["Layers, chains or molecules can stay where the learned potential left them, with forces under the limit, so the outer atoms' moves are unsure.", "The cut parts a slightly buckled plane of atoms, and a face that ends in the whole plane can have very different values.", "The cut breaks 9.6 Sn–O (2.40 Å) bonds per nm², for the two new faces together.", "The slab is bare and stoichiometric. A learned potential (PET-OMat) chose its cut and starting positions, from which r²SCAN+rVV10 relaxed it, with its middle held. A reconstruction may have been missed.", "The values leave out spin–orbit coupling.", "The remaining notes are on the crystal's structure and ground state.", "The gap in r²SCAN+rVV10 is typically 20 to 30% too narrow, by our tests."], "caution": "Some of these results are doubtful; see the notes after them.", "structure": {"cell": {"a": 4.509, "b": 5.162, "c": 12.143}, "sites": [["Sn", "8f", 0, 0.1799, 0.1142], ["O", "8f", 0, 0.221, 0.9392]], "relaxed_in": "r²SCAN+rVV10", "starting_structure": "a calculated one from the Materials Project", "slab": {"atoms": 48, "thickness_A": 20.4, "surface_cell": {"a": 3.43, "b": 12.14, "gamma": 90.0}}}, "values": {"surface_energy_J_per_m2": 0.3, "ionisation_energy_eV": 5.05, "electron_affinity_eV": 3.41, "ionisation_energy_hse06_eV": 5.32, "electron_affinity_hse06_eV": 3.23, "gap_at_face_eV": 1.64, "tensile_surface_stress_averaged_over_directions_N_per_m": -0.1, "outer_atoms_move_out_from_slab_middle_A": {"O": -0.18}}, "measured": ["Measured on SnO (P4/nmm): electron affinity 3.8 eV (printed film about 4 nm thick, UPS).", "Measured on SnO (P4/nmm): ionisation energy 4.65 eV (film, p-type, measured in air, photoelectron spectroscopy in air)."], "ground_state": {"method": "r²SCAN+rVV10", "program": "dft", "energy_above_hull_meV_per_atom": 191, "magnetic_order": "none"}, "notes_on_the_results": {"notes": ["Relaxing forms new Sn–O bonds of 2.36 Å in place of severed ones.", "It moves Sn atoms by up to 1.4 Å, so the values are of a face that has rearranged, and may no longer end as it was cut.", "The surface stress isn't converged with thickness: a thinner slab gives 0.8 N/m.", "Another cut of this face gives 0.3 J/m².", "The remaining notes are on the crystal's structure and ground state.", "The crystal's relaxation began in space group Cmc2_1 with 8 atoms in the primitive cell, and ended within 0.03 Å of the higher symmetry of space group Cmce.", "Another structure of this formula, a measured one (COD 1100021) in space group P4/nmm, lies 152 meV per atom below the crystal."]}, "run_times": {"this_property": ["The learned potential PET-OMat, first guess at the structure, which DFT may not use (8 atoms): 10 s on 4 vCPUs (AMD EPYC).", "The learned potential PET-OMat, screening and relaxations of candidate slabs, 3 runs (at most 128 atoms): from 1.9 min (1 face) to 7.7 min (13 faces) on 16 vCPUs (AMD EPYC), summing to 12 min.", "r²SCAN+rVV10 relaxation in a fixed cell (8 atoms, 25 k-points, cell with vacuum, 4 steps): 11 s on 4 vCPUs (AMD EPYC).", "r²SCAN+rVV10 relaxation in a fixed cell, 7 runs (cell with vacuum): from 8 s (16 atoms, 25 k-points, 2 steps) to 60 s (48 atoms, 10 k-points, 9 steps) on 16 vCPUs (AMD EPYC), summing to 5.5 min.", "r²SCAN+rVV10 single point, 9 runs: from 7 s (8 atoms, 72 k-points) to 23 s (32 atoms, 4 k-points, cell with vacuum) on 4 vCPUs (AMD EPYC), summing to 2.2 min.", "r²SCAN+rVV10 single point, 6 runs (12 k-points, cell with vacuum): from 21 s (32 atoms) to 34 s (48 atoms) on 16 vCPUs (AMD EPYC), summing to 2.6 min.", "r²SCAN+rVV10 single point with band energies, 4 runs (cell with vacuum): from 16 s (16 atoms, 36 k-points, bands at 43 k-points) to 66 s (48 atoms, 12 k-points, bands at 23 k-points) on 16 vCPUs (AMD EPYC), summing to 3.5 min.", "r²SCAN+rVV10 single point with band energies, 2 runs (8 atoms, bands at 1 k-point): 7 s (98 k-points) and 7 s (50 k-points) on 4 vCPUs (AMD EPYC).", "HSE06 single point with band energies (8 atoms, 98 k-points, bands at 5 k-points): 25 s on 16 vCPUs (Intel Xeon).", "HSE06 single point, 4 runs (cell with vacuum): from 24 s (8 atoms, 16 k-points) to 12 min (32 atoms, 4 k-points) on 16 vCPUs, summing to 28 min.", "Together these used 14 vCPU-hours.", "These runs were for 4 cuts of its faces together."]}}